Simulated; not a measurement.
{"formula": "BiSb3Te3", "space_group": "R-3m", "property": "random alloy", "of": {"alloy": "(Bi1-xSbx)4Te3", "x": 0.75}, "method": {"name": "r²SCAN+rVV10 on a special quasirandom cell of 56 atoms, at 0 K and without the entropy of mixing", "program": "The DFT code, and icet 4.0 for the arrangement", "known_error": "We have no test on such alloys, and in our tests on seven alloys with a gap and no moments, whose interaction parameters were between 0 and 0.25 eV, those lay 0.03 eV from measured or fitted values on average, usually above."}, "notes": ["Neither end member was found to have moments, and the cell was calculated without spin.", "The distances are means over each shared site's 3 or 6 nearest atoms.", "Bi is spread evenly over 2 kinds of site, though real atoms may prefer one.", "The formation energy is relative to rhombohedral Bi, rhombohedral Sb and trigonal Te."], "structure": {"cell": {"a": 4.336, "c": 42.414}, "sites": [[{"Bi": 0.25, "Sb": 0.75}, "6c", 0, 0, 0.1483], [{"Bi": 0.25, "Sb": 0.75}, "6c", 0, 0, 0.2868], ["Te", "3a", 0, 0, 0], ["Te", "6c", 0, 0, 0.4199]], "relaxed_in": "r²SCAN+rVV10", "starting_structure": "one between the relaxed Bi4Te3 and Sb4Te3, both begun in the structure of Bi4Te3, which is a measured one from the Crystallography Open Database"}, "values": {"mixing_energy_meV_per_atom": 2.8, "interaction_parameter_eV_per_shared_site": 0.026, "formation_energy_eV_per_atom": -0.113, "density_g_per_cm3": 6.9, "volume_Å3_per_atom": 32.89, "volume_above_vegards_law_percent": 0.3, "mean_nearest_neighbour_distances_Å": {"Bi–Bi": 3.06, "Bi–Sb": 2.99, "Bi–Te": 3.14, "Sb–Sb": 2.91, "Sb–Te": 3.09}}, "ground_state": {"method": "r²SCAN+rVV10", "program": "dft", "energy_above_hull_meV_per_atom": 31}, "notes_on_the_results": {"notes": ["Among measured and predicted phases the hull is of BiSb3Te6 (Cm), Sb and Bi2Te3 (R-3m), and lies 28 meV per atom below the end members in this structure, from which the mixing energy is taken.", "The structure is the supercell's average, in Bi4Te3's symmetry, and the atoms lie up to 0.10 Å from its sites. A learned potential took the relaxation's first steps, and DFT finished it."]}, "run_times": {"this_property": ["r²SCAN+rVV10 single point, 2 runs (7 atoms, 49 k-points, spin-polarised): 9 s each on 4 vCPUs (AMD EPYC).", "r²SCAN+rVV10 relaxation, 3 runs (7 atoms): from 6 s (49 k-points, 4 steps) to 19 s (100 k-points, 8 steps) on 4 vCPUs, summing to 37 s.", "r²SCAN+rVV10 relaxation (7 atoms, 169 k-points, 7 steps): 9 s on 16 vCPUs (AMD EPYC).", "r²SCAN+rVV10 single point with band energies, 5 runs (7 atoms, 98 k-points): from 8 s (bands at 35 k-points) to 15 s (bands at 60 k-points) on 4 vCPUs (AMD EPYC), summing to 54 s.", "r²SCAN+rVV10 single point with band energies (7 atoms, 98 k-points, bands at 341 k-points): 11 s on 16 vCPUs (AMD EPYC).", "r²SCAN+rVV10 single point with density of states (7 atoms, 100 k-points, 800-point k-mesh for the density of states): 6 s on 16 vCPUs (AMD EPYC).", "r²SCAN+rVV10+SOC single point with density of states (7 atoms, 100 k-points, 800-point k-mesh for the density of states): 55 s on 16 vCPUs (AMD EPYC).", "r²SCAN+rVV10+SOC single point with band energies (7 atoms, 100 k-points, bands at 9 k-points): 8 s on 16 vCPUs (AMD EPYC).", "The learned potential PET-MAD, first guess at the structure, which DFT may not use (7 atoms): 11 s on 4 vCPUs (AMD EPYC).", "r²SCAN+rVV10 single point (7 atoms, 49 k-points, spin-polarised): 6 s on 4 vCPUs (Intel Xeon).", "r²SCAN+rVV10 single point (56 atoms, 60 k-points): 4.5 min on 16 vCPUs (Intel Xeon).", "r²SCAN+rVV10 relaxation, 2 runs (7 atoms, 100 k-points): 7 s (2 steps) and 35 s (8 steps) on 4 vCPUs (Intel Xeon).", "r²SCAN+rVV10 relaxation, 2 runs: 15 s (7 atoms, 196 k-points, 8 steps) and 4.2 min (56 atoms, 32 k-points, 7 steps) on 16 vCPUs (Intel Xeon).", "r²SCAN+rVV10 single point with band energies, 6 runs: from 10 s (7 atoms, 98 k-points, bands at 89 k-points) to 14 min (56 atoms, 18 k-points, bands at 105 k-points) on 16 vCPUs, summing to 31 min.", "r²SCAN+rVV10 single point with band energies, 3 runs (7 atoms, 98 k-points): from 9 s (bands at 41 k-points) to 12 s (bands at 50 k-points) on 4 vCPUs (Intel Xeon), summing to 33 s.", "The learned potential PET-MAD, relaxations of the shaken end members, with the choice of their supercell, 2 runs: 23 s (56 atoms) and 26 s (84 atoms) on 4 vCPUs (Intel Xeon).", "HSE06 single point with band energies, 2 runs (7 atoms, 100 k-points, bands at 6 k-points): 25 to 63 s each on 16 vCPUs.", "icet and the learned potential PET-MAD, search for a special quasirandom structure, and its relaxation to start DFT from (56 atoms): 1.9 min on 4 vCPUs (AMD EPYC).", "Together these used 12 vCPU-hours.", "Of these, the runs added for a random alloy's supercell (methods run: r²SCAN+rVV10, a learned potential, HSE06) used 12 vCPU-hours.", "A calculation may also rest on runs that weren't added for it.", "Its runs, timed or not, include those on its pure end members."]}}